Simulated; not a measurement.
{"formula": "Zr3IrC", "space_group": "Cmcm", "property": "plasma frequency and Fermi velocity", "method": {"name": "r²SCAN", "program": "The DFT code and BoltzTraP2 26.3.1", "known_error": "In our tests on 28 metals, its plasma frequencies missed the measured ones by 13% in the median and were mostly too high, most of all in the magnets Fe and FeSn, at 1.7 and 2.6 times the measured."}, "notes": ["BoltzTraP2 interpolated the bands from 3770 irreducible k-points. The sums over the Fermi surface are at 300 K, without spin–orbit coupling. The plasma frequency is Drude's, unscreened. All electrons are taken to have one mean free path λ, which isn't calculated. Correlations that make electrons heavier are left out."], "structure": {"cell": {"a": 3.351, "b": 11.662, "c": 8.922}, "sites": [["Zr", "4c", 0, 0.061, 0.25], ["Zr", "8f", 0, 0.3697, 0.0603], ["Ir", "4c", 0, 0.7464, 0.25], ["C", "4a", 0, 0, 0]], "relaxed_in": "r²SCAN", "starting_structure": "a calculated one, made by putting other elements into a structure from the Materials Project or the Crystallography Open Database and relaxing it with the learned potential PET-OMat"}, "values": {"plasma_frequency_eV": 2.95, "rms_fermi_velocity_1e5_m_per_s": 2.72, "resistivity_times_mean_free_path_1e-16_ohm_m2": 17.7, "lowest_plasma_frequency_eV": 1.94, "highest_plasma_frequency_eV": 4.17, "resistivity_times_mean_free_path_along_best_axis_1e-16_ohm_m2": 10.2, "resistivity_times_mean_free_path_along_worst_axis_1e-16_ohm_m2": 32.3}, "ground_state": {"method": "r²SCAN", "program": "dft", "energy_above_hull_meV_per_atom": 39, "magnetic_order": "none"}, "notes_on_the_results": {"notes": ["The plasma frequency is 4.17 eV along a, 2.24 along c and 1.94 along b, with a root mean square of 2.95. On their own k-mesh, these sums have 0.79 states per eV and atom at the Fermi level.", "The resistivity times λ is 10.2 × 10⁻¹⁶ Ω m² along a, 24.4 along c and 32.3 along b, with a harmonic mean of 17.7."]}, "run_times": {"this_property": ["r²SCAN single point with band energies, 11 runs (10 atoms, 288 k-points): from 11 s (bands at 88 k-points) to 32 s (bands at 1,256 k-points) on 16 vCPUs (AMD EPYC), summing to 3.9 min.", "BoltzTraP2, band interpolation and Boltzmann transport, 4 runs (10 atoms, 7 bands): from 4 s (88 irreducible k-points) to 10 s (1,400 irreducible k-points) on 4 vCPUs (AMD EPYC), summing to 25 s.", "BoltzTraP2, band interpolation and Boltzmann transport (10 atoms, 7 bands, 3,770 irreducible k-points): 43 s on 32 vCPUs (AMD EPYC).", "Together these used 88 vCPU-minutes."]}}